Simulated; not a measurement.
{"formula": "C10H14Cu2N4O8", "space_group": "P-1", "property": "electric field gradients and quadrupole couplings", "method": {"name": "r²SCAN+rVV10", "program": "dft", "known_error": "In our tests on 74 crystals, none a known magnet or with a U, 83 quadrupole couplings lay typically 10% from the measured ones, but small ones can be far off, and in four salts with nearly degenerate d orbitals Fe's Mössbauer splittings were mostly 1.6 to 3 times too large."}, "notes": ["The gradients are for atoms at rest. Vzz is the tensor's principal value of largest size. A coupling is the size of eQVzz/h, for the isotope's tabulated quadrupole moment Q (Stone, IAEA, INDC(NDS)-0833, 2021). A site's number counts its element's sites in the structure's order.", "The gradients are those of the magnetic state, whose order, uneven filling of the orbitals or slight distortion can give a site a gradient or an asymmetry that the structure's symmetry forbids. Where it makes a site's atoms differ, the largest is given. An NQR line leaves out the hyperfine field of that order, which would split it.", "Our tests had no ²H, and no ¹⁴N in a molecule. Where water or a CH₃, NH₃ or NH₄ group turns, a measured coupling is an average, and can be far smaller.", "The remaining notes are on the crystal's structure and ground state.", "r²SCAN binds monovalent Cu in oxides too weakly against divalent Cu and the metal, by about 0.1 eV for each Cu atom in our test against measurement. So it makes Cu₂O unstable against CuO and Cu, though the real one is stable.", "Without a U, the gap in r²SCAN+rVV10 of a compound with moments on an open d shell can be several times too narrow.", "r²SCAN+rVV10 can choose the wrong magnetic order, or give one to a crystal that really has none."], "caution": "Some of these results are doubtful; see the notes after them.", "values": {"sites": {"Cu1": {"Vzz_1e21_V_per_m2": -5.09, "asymmetry": 0.99, "isotope": "63Cu", "quadrupole_coupling_size_MHz": 27.1, "highest_NQR_line_MHz": 15.6}, "Cu2": {"Vzz_1e21_V_per_m2": -4.61, "asymmetry": 0.21, "Vzz_axis": "at 89° to its shortest bond (to O)", "isotope": "63Cu", "quadrupole_coupling_size_MHz": 24.5, "highest_NQR_line_MHz": 12.4}, "Cu3": {"Vzz_1e21_V_per_m2": -13.6, "asymmetry": 0.24, "Vzz_axis": "at 85° to its shortest bond (to O)", "isotope": "63Cu", "quadrupole_coupling_size_MHz": 72.2, "highest_NQR_line_MHz": 36.4}, "C1": {"Vzz_1e21_V_per_m2": -2.72, "asymmetry": 0.22}, "C2": {"Vzz_1e21_V_per_m2": -2.68, "asymmetry": 0.21}, "C3": {"Vzz_1e21_V_per_m2": 3.51, "asymmetry": 0.48}, "C4": {"Vzz_1e21_V_per_m2": 3.9, "asymmetry": 0.23}, "C5": {"Vzz_1e21_V_per_m2": 1.93, "asymmetry": 0.69}, "C6": {"Vzz_1e21_V_per_m2": 2.83, "asymmetry": 0.23}, "C7": {"Vzz_1e21_V_per_m2": 3.38, "asymmetry": 0.14}, "C8": {"Vzz_1e21_V_per_m2": 2.87, "asymmetry": 0.17}, "C9": {"Vzz_1e21_V_per_m2": 3.37, "asymmetry": 0.16}, "C10": {"Vzz_1e21_V_per_m2": 3.38, "asymmetry": 0.14}, "O1": {"Vzz_1e21_V_per_m2": -13.2, "asymmetry": 0.51, "isotope": "17O", "quadrupole_coupling_size_MHz": 8.17, "highest_NQR_line_MHz": 2.34}, "O2": {"Vzz_1e21_V_per_m2": -11.5, "asymmetry": 0.7, "isotope": "17O", "quadrupole_coupling_size_MHz": 7.14, "highest_NQR_line_MHz": 1.98}, "O3": {"Vzz_1e21_V_per_m2": -7.41, "asymmetry": 0.97, "isotope": "17O", "quadrupole_coupling_size_MHz": 4.58, "highest_NQR_line_MHz": 1.22}, "O4": {"Vzz_1e21_V_per_m2": -11.6, "asymmetry": 0.86, "isotope": "17O", "quadrupole_coupling_size_MHz": 7.19, "highest_NQR_line_MHz": 1.95}, "O5": {"Vzz_1e21_V_per_m2": -10.9, "asymmetry": 0.94, "isotope": "17O", "quadrupole_coupling_size_MHz": 6.76, "highest_NQR_line_MHz": 1.81}, "O6": {"Vzz_1e21_V_per_m2": -12.3, "asymmetry": 0.91, "isotope": "17O", "quadrupole_coupling_size_MHz": 7.61, "highest_NQR_line_MHz": 2.04}, "O7": {"Vzz_1e21_V_per_m2": -12.2, "asymmetry": 0.54, "isotope": "17O", "quadrupole_coupling_size_MHz": 7.58, "highest_NQR_line_MHz": 2.16}, "O8": {"Vzz_1e21_V_per_m2": -12.5, "asymmetry": 0.87, "isotope": "17O", "quadrupole_coupling_size_MHz": 7.75, "highest_NQR_line_MHz": 2.09}, "N1": {"Vzz_1e21_V_per_m2": 6.43, "asymmetry": 0.69, "isotope": "14N", "quadrupole_coupling_size_MHz": 3.18, "highest_NQR_line_MHz": 2.93}, "N2": {"Vzz_1e21_V_per_m2": 6.73, "asymmetry": 0.76, "isotope": "14N", "quadrupole_coupling_size_MHz": 3.32, "highest_NQR_line_MHz": 3.13}, "N3": {"Vzz_1e21_V_per_m2": -6.2, "asymmetry": 0.64, "isotope": "14N", "quadrupole_coupling_size_MHz": 3.06, "highest_NQR_line_MHz": 2.79}, "N4": {"Vzz_1e21_V_per_m2": 12.2, "asymmetry": 0.91, "isotope": "14N", "quadrupole_coupling_size_MHz": 6.01, "highest_NQR_line_MHz": 5.87}, "H1": {"Vzz_1e21_V_per_m2": 3.33, "asymmetry": 0.07, "isotope": "2H", "quadrupole_coupling_size_MHz": 0.23, "highest_NQR_line_MHz": 0.177}, "H2": {"Vzz_1e21_V_per_m2": 4.05, "asymmetry": 0.12, "isotope": "2H", "quadrupole_coupling_size_MHz": 0.28, "highest_NQR_line_MHz": 0.219}, "H3": {"Vzz_1e21_V_per_m2": 2.68, "asymmetry": 0.14, "isotope": "2H", "quadrupole_coupling_size_MHz": 0.185, "highest_NQR_line_MHz": 0.145}, "H4": {"Vzz_1e21_V_per_m2": 2.93, "asymmetry": 0.21, "isotope": "2H", "quadrupole_coupling_size_MHz": 0.202, "highest_NQR_line_MHz": 0.163}, "H5": {"Vzz_1e21_V_per_m2": 2.79, "asymmetry": 0.06, "isotope": "2H", "quadrupole_coupling_size_MHz": 0.193, "highest_NQR_line_MHz": 0.148}, "H6": {"Vzz_1e21_V_per_m2": 3.81, "asymmetry": 0.09, "isotope": "2H", "quadrupole_coupling_size_MHz": 0.263, "highest_NQR_line_MHz": 0.203}, "H7": {"Vzz_1e21_V_per_m2": 2.88, "asymmetry": 0.12, "isotope": "2H", "quadrupole_coupling_size_MHz": 0.199, "highest_NQR_line_MHz": 0.155}, "H8": {"Vzz_1e21_V_per_m2": 2.91, "asymmetry": 0.03, "isotope": "2H", "quadrupole_coupling_size_MHz": 0.201, "highest_NQR_line_MHz": 0.152}, "H9": {"Vzz_1e21_V_per_m2": 2.88, "asymmetry": 0.08, "isotope": "2H", "quadrupole_coupling_size_MHz": 0.199, "highest_NQR_line_MHz": 0.153}, "H10": {"Vzz_1e21_V_per_m2": 2.7, "asymmetry": 0.21, "isotope": "2H", "quadrupole_coupling_size_MHz": 0.186, "highest_NQR_line_MHz": 0.149}, "H11": {"Vzz_1e21_V_per_m2": 3.34, "asymmetry": 0.13, "isotope": "2H", "quadrupole_coupling_size_MHz": 0.231, "highest_NQR_line_MHz": 0.181}, "H12": {"Vzz_1e21_V_per_m2": 2.65, "asymmetry": 0.06, "isotope": "2H", "quadrupole_coupling_size_MHz": 0.183, "highest_NQR_line_MHz": 0.14}, "H13": {"Vzz_1e21_V_per_m2": 2.87, "asymmetry": 0.05, "isotope": "2H", "quadrupole_coupling_size_MHz": 0.198, "highest_NQR_line_MHz": 0.151}, "H14": {"Vzz_1e21_V_per_m2": 3.54, "asymmetry": 0.12, "isotope": "2H", "quadrupole_coupling_size_MHz": 0.244, "highest_NQR_line_MHz": 0.191}}}, "structure": {"cell": {"a": 6.816, "b": 10.315, "c": 10.348, "alpha": 105.72, "beta": 96.19, "gamma": 100.6}, "sites": [["Cu", "1a", 0, 0, 0], ["Cu", "1g", 0, 0.5, 0.5], ["Cu", "2i", 0.0674, 0.3179, 0.1863], ["C", "2i", 0.1509, 0.7264, 0.3828], ["C", "2i", 0.1669, 0.6124, 0.1761], ["C", "2i", 0.2103, 0.2348, 0.9233], ["C", "2i", 0.2188, 0.025, 0.6553], ["C", "2i", 0.2806, 0.2772, 0.8055], ["C", "2i", 0.2802, 0.1785, 0.6814], ["C", "2i", 0.3432, 0.4173, 0.8169], ["C", "2i", 0.3441, 0.2218, 0.5733], ["C", "2i", 0.4016, 0.4598, 0.7078], ["C", "2i", 0.4018, 0.3613, 0.5855], ["O", "2i", 0.0079, 0.6662, 0.6378], ["O", "2i", 0.034, 0.9671, 0.6379], ["O", "2i", 0.102, 0.1332, 0.1694], ["O", "2i", 0.1845, 0.1078, 0.9143], ["O", "2i", 0.1772, 0.3287, 0.0202], ["O", "2i", 0.2498, 0.734, 0.9404], ["O", "2i", 0.3604, 0.9621, 0.6408], ["O", "2i", 0.4895, 0.7903, 0.7702], ["N", "2i", 0.0974, 0.5944, 0.3702], ["N", "2i", 0.1086, 0.5225, 0.2404], ["N", "2i", 0.1953, 0.7412, 0.2628], ["N", "2i", 0.2487, 0.865, 0.2301], ["H", "2i", 0.0397, 0.0998, 0.239], ["H", "2i", 0.0124, 0.7508, 0.6133], ["H", "2i", 0.1662, 0.8117, 0.4737], ["H", "2i", 0.1498, 0.924, 0.2682], ["H", "2i", 0.1892, 0.5911, 0.0715], ["H", "2i", 0.2714, 0.8034, 0.0287], ["H", "2i", 0.351, 0.765, 0.8866], ["H", "2i", 0.3455, 0.494, 0.9124], ["H", "2i", 0.3474, 0.1449, 0.479], ["H", "2i", 0.3926, 0.9161, 0.2818], ["H", "2i", 0.3645, 0.1695, 0.2051], ["H", "2i", 0.4459, 0.5694, 0.7189], ["H", "2i", 0.4476, 0.3912, 0.4986], ["H", "2i", 0.4299, 0.8462, 0.7211]], "relaxed_in": "r²SCAN+rVV10", "starting_structure": "a measured one from the Crystallography Open Database"}, "ground_state": {"method": "r²SCAN+rVV10", "program": "dft", "energy_above_hull_meV_per_atom": 220, "magnetic_order": "ferrimagnetic", "kind_of_order_is_decided_in_this_method": false}, "notes_on_the_results": {"notes": ["By Löwdin's projections, Cu1's d orbitals hold 9.28 electrons, and dxy + dx²−y² − (dxz + dyz)/2 − dz² is −0.56, with z along the axis of Vzz; Cu2's d orbitals hold 9.30 electrons, and dxy + dx²−y² − (dxz + dyz)/2 − dz² is −0.55, with z along the axis of Vzz; Cu3's d orbitals hold 9.28 electrons, and dxy + dx²−y² − (dxz + dyz)/2 − dz² is −0.60, with z along the axis of Vzz. These counts move charge from anions to cations, so they compare only between sites with like neighbours, and to about 0.03 electron. A positive imbalance makes Vzz more positive, but uneven p orbitals, which aren't counted, often outweigh it.", "Where the asymmetry is near 1, Vzz's sign and axis say little.", "The remaining notes are on the crystal's structure and ground state.", "Its volume ends 7% smaller than in the measured structure from which it began. The calculation leaves out thermal and zero-point expansion.", "The magnetic order is undecided, since the lowest states are too close to rank with confidence."]}, "run_times": {"this_property": ["r²SCAN+rVV10 single point with electric field gradients (76 atoms, 72 k-points, spin-polarised): 2.6 min on 16 vCPUs (AMD EPYC).", "r²SCAN+rVV10 single point (76 atoms, 72 k-points, spin-polarised): 3.6 min on 16 vCPUs (AMD EPYC).", "Together these used 99 vCPU-minutes."]}}